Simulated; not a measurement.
{"material": "amorphous Al₀.₅Ti₀.₅O₁.₂₇N₀.₃₂ on GaN", "family": "amorphous insulators on GaN and silicon carbide", "design": {"channel": "GaN", "host": "Ti", "guest": "Al", "share": 0.5, "nitrogen": 0.2}, "what": "one periodic stack of amorphous Al₀.₅Ti₀.₅O₁.₂₇N₀.₃₂ and GaN(0001), with two interfaces", "formula": "Al23Ga120Ti23H18N137O64", "method": "Quenched from the melt with the learned potential PET-MAD, and partly relaxed in r²SCAN with the channel's inner planes held. The barriers use this stack's line-up, HSE06 edges for the channel, and dielectric-dependent PBE0 edges for the vibrating glass. The channel is two mirrored halves, whose backs are capped with hydrogen and face each other across a gap.", "check_against_measurements": {"summary": "Barriers for holes were compared with 18 photoemission values from three groups, mostly of simple oxides on GaN. A change of insulator within one group's values was 0.63 eV off, against 1.03 eV for predicting no change, but among the metal oxides alone it was hardly better than predicting no change. Barriers for electrons failed the same check (1.6 eV off, no better than no change), and oxynitrides, the interface's own dipole and the other properties are unchecked.", "properties": {"barrier for holes": {"bar": "missed, with an error in a change of 0.63 eV, where 0.5 was allowed and predicting no change gives 1.03", "least_change_taken_as_resolved": "0.65 eV"}}, "failed": {"barrier for electrons": "an error in a change of 1.63 eV, against a bar of 0.50 and 1.60 for predicting no change"}}, "known_limit": "Against 12 measured cases on GaN and SiC, ten of this method's conduction edges were within about 0.8 eV, as often high as low. MgO's was about 3 eV too low, and that of an oxide of Al and Ti 1.5 eV too high. So a change in the barrier for electrons between insulators was no better than predicting none.", "caveats": ["By our own rule, a cell is partly crystallised if its cations' strongest Bragg peak is over half a perfect crystal's. Glassy ones have 0.15 to 0.4 of it, and some lie between.", "The hybrid's gaps of these glasses can miss those of real films by about 2 eV either way. Silica's is 9.9 eV against a measured 8.9 (Afanas'ev and Stesmans, 2000), and MgO's barriers on GaN are 2.3 eV for holes and 0.1 for electrons, against a measured 1.2 and 2.8 (Supardan and colleagues, 2019)."], "why_null": "On GaN, this method put the conduction edge about 3 eV too low for MgO, and 1.5 eV too high for an oxide of Al and Ti, so it gives no barrier for electrons for insulators like those.", "against_photoemission": "This very pair wasn't compared. In the check's Al₀.₆₄Ti₀.₃₆O₁.₆₈ on GaN, the insulator's conduction edge over the channel's valence edge is 1.55 eV above one group's measured value, and the barrier for holes is 0.66 eV above one group's measured value. Nitrogen moves the valence edge, and this design may miss by another amount.", "quench_ps": 13.8, "partly_crystallised": false, "strongest_bragg_peak_of_the_cations": 0.228, "barriers_ev": {"electrons": null, "holes": 0.134}, "r2scan_gap_at_one_k_point_ev": 1.351, "largest_force_left_ev_angstrom": 0.101, "structure_from_learned_potential": {"lattice_angstrom": [[9.567, 5.524, 0.0], [-9.567, 5.524, 0.0], [0.0, 0.0, 45.591]], "sites_fractional": [["Ga", 0.9965, 0.5012, 0.6164], ["Ga", 0.1661, 0.8321, 0.6166], ["Ga", 0.9986, 0.9998, 0.6158], ["Ga", 0.1686, 0.3323, 0.6165], ["Ga", 0.3261, 0.6597, 0.613], ["Ga", 0.3337, 0.1668, 0.6159], ["Ga", 0.5048, 0.4965, 0.6148], ["Ga", 0.6606, 0.8279, 0.6168], ["Ga", 0.4955, 0.9922, 0.6177], ["Ga", 0.6665, 0.3263, 0.6132], ["Ga", 0.8359, 0.6713, 0.6159], ["Ga", 0.8297, 0.1593, 0.6144], ["N", 0.1624, 0.6651, 0.6006], ["N", 0.3334, 0.9994, 0.6026], ["N", 0.1669, 0.1665, 0.6016], ["N", 0.3356, 0.4958, 0.6015], ["N", 0.4958, 0.8282, 0.6015], ["N", 0.4999, 0.3285, 0.6008], ["N", 0.6668, 0.6666, 0.6011], ["N", 0.829, 0.9927, 0.601], ["N", 0.6625, 0.1573, 0.6007], ["N", 0.8292, 0.5001, 0.6014], ["N", 0.0022, 0.8348, 0.6012], ["N", 0.9991, 0.3316, 0.6032], ["Ga", 0.1656, 0.6669, 0.5582], ["Ga", 0.3336, 0.9998, 0.5592], ["Ga", 0.1667, 0.1666, 0.5587], ["Ga", 0.3338, 0.4991, 0.5584], ["Ga", 0.5003, 0.8335, 0.5587], ["Ga", 0.4997, 0.3325, 0.5581], ["Ga", 0.6671, 0.6672, 0.5586], ["Ga", 0.8327, 0.9984, 0.5585], ["Ga", 0.6657, 0.1646, 0.5582], ["Ga", 0.8331, 0.5007, 0.5586], ["Ga", 0.0005, 0.8336, 0.5587], ["Ga", 0.0002, 0.3334, 0.5592], ["N", 0.0, 0.5, 0.5444], ["N", 0.1667, 0.8333, 0.5444], ["N", 0.0, 0.0, 0.5444], ["N", 0.1667, 0.3333, 0.5444], ["N", 0.3333, 0.6667, 0.5444], ["N", 0.3333, 0.1667, 0.5444], ["N", 0.5, 0.5, 0.5444], ["N", 0.6667, 0.8333, 0.5444], ["N", 0.5, 0.0, 0.5444], ["N", 0.6667, 0.3333, 0.5444], ["N", 0.8333, 0.6667, 0.5444], ["N", 0.8333, 0.1667, 0.5444], ["Ga", 0.0, 0.5, 0.5015], ["Ga", 0.1667, 0.8333, 0.5015], ["Ga", 0.0, 0.0, 0.5015], ["Ga", 0.1667, 0.3333, 0.5015], ["Ga", 0.3333, 0.6667, 0.5015], ["Ga", 0.3333, 0.1667, 0.5015], ["Ga", 0.5, 0.5, 0.5015], ["Ga", 0.6667, 0.8333, 0.5015], ["Ga", 0.5, 0.0, 0.5015], ["Ga", 0.6667, 0.3333, 0.5015], ["Ga", 0.8333, 0.6667, 0.5015], ["Ga", 0.8333, 0.1667, 0.5015], ["N", 0.1667, 0.6667, 0.4874], ["N", 0.3333, 1.0, 0.4874], ["N", 0.1667, 0.1667, 0.4874], ["N", 0.3333, 0.5, 0.4874], ["N", 0.5, 0.8333, 0.4874], ["N", 0.5, 0.3333, 0.4874], ["N", 0.6667, 0.6667, 0.4874], ["N", 0.8333, 1.0, 0.4874], ["N", 0.6667, 0.1667, 0.4874], ["N", 0.8333, 0.5, 0.4874], ["N", 0.0, 0.8333, 0.4874], ["N", 1.0, 0.3333, 0.4874], ["Ga", 0.1667, 0.6667, 0.4445], ["Ga", 0.3333, 1.0, 0.4445], ["Ga", 0.1667, 0.1667, 0.4445], ["Ga", 0.3333, 0.5, 0.4445], ["Ga", 0.5, 0.8333, 0.4445], ["Ga", 0.5, 0.3333, 0.4445], ["Ga", 0.6667, 0.6667, 0.4445], ["Ga", 0.8333, 1.0, 0.4445], ["Ga", 0.6667, 0.1667, 0.4445], ["Ga", 0.8333, 0.5, 0.4445], ["Ga", 0.0, 0.8333, 0.4445], ["Ga", 1.0, 0.3333, 0.4445], ["N", 0.0, 0.5, 0.4305], ["N", 0.1667, 0.8333, 0.4305], ["N", 0.0, 0.0, 0.4305], ["N", 0.1667, 0.3333, 0.4305], ["N", 0.3333, 0.6667, 0.4305], ["N", 0.3333, 0.1667, 0.4305], ["N", 0.5, 0.5, 0.4305], ["N", 0.6667, 0.8333, 0.4305], ["N", 0.5, 0.0, 0.4305], ["N", 0.6667, 0.3333, 0.4305], ["N", 0.8333, 0.6667, 0.4305], ["N", 0.8333, 0.1667, 0.4305], ["Ga", 0.0, 0.5, 0.3876], ["Ga", 0.1667, 0.8333, 0.3876], ["Ga", 0.0, 0.0, 0.3876], ["Ga", 0.1667, 0.3333, 0.3876], ["Ga", 0.3333, 0.6667, 0.3876], ["Ga", 0.3333, 0.1667, 0.3876], ["Ga", 0.5, 0.5, 0.3876], ["Ga", 0.6667, 0.8333, 0.3876], ["Ga", 0.5, 0.0, 0.3876], ["Ga", 0.6667, 0.3333, 0.3876], ["Ga", 0.8333, 0.6667, 0.3876], ["Ga", 0.8333, 0.1667, 0.3876], ["N", 0.1667, 0.6667, 0.3735], ["N", 0.3333, 1.0, 0.3735], ["N", 0.1667, 0.1667, 0.3735], ["N", 0.3333, 0.5, 0.3735], ["N", 0.5, 0.8333, 0.3735], ["N", 0.5, 0.3333, 0.3735], ["N", 0.6667, 0.6667, 0.3735], ["N", 0.8333, 1.0, 0.3735], ["N", 0.6667, 0.1667, 0.3735], ["N", 0.8333, 0.5, 0.3735], ["N", 0.0, 0.8333, 0.3735], ["N", 1.0, 0.3333, 0.3735], ["H", 0.3333, 1.0, 0.3511], ["H", 0.1667, 0.1667, 0.3511], ["H", 0.3333, 0.5, 0.3511], ["H", 0.5, 0.8333, 0.3511], ["H", 0.6667, 0.6667, 0.3511], ["H", 0.6667, 0.1667, 0.3511], ["H", 0.8333, 0.5, 0.3511], ["H", 0.0, 0.8333, 0.3511], ["H", 1.0, 0.3333, 0.3511], ["Ga", 0.0004, 0.5039, 0.9991], ["Ga", 0.1669, 0.8337, 0.0016], ["Ga", 0.9964, 0.9961, 0.0072], ["Ga", 0.1678, 0.3328, 0.002], ["Ga", 0.3324, 0.6616, 0.0003], ["Ga", 0.3331, 0.1636, 0.0027], ["Ga", 0.4952, 0.4921, 0.9995], ["Ga", 0.6576, 0.8257, 0.9978], ["Ga", 0.4943, 0.9921, 0.9977], ["Ga", 0.6616, 0.3273, 0.0007], ["Ga", 0.8236, 0.6625, 0.0018], ["Ga", 0.8377, 0.1728, 0.9968], ["N", 0.1674, 0.667, 0.0142], ["N", 0.3329, 0.9968, 0.0153], ["N", 0.1638, 0.1619, 0.0153], ["N", 0.3339, 0.4978, 0.0152], ["N", 0.498, 0.8297, 0.0139], ["N", 0.4973, 0.33, 0.0156], ["N", 0.6596, 0.6635, 0.0143], ["N", 0.8276, 0.9968, 0.0116], ["N", 0.6648, 0.1594, 0.0122], ["N", 0.8311, 0.4975, 0.0134], ["N", 0.9953, 0.8283, 0.0152], ["N", 0.0015, 0.3383, 0.014], ["Ga", 0.1671, 0.6661, 0.057], ["Ga", 0.3343, 0.9994, 0.0575], ["Ga", 0.1679, 0.1675, 0.0584], ["Ga", 0.3343, 0.5005, 0.0573], ["Ga", 0.4996, 0.8331, 0.0565], ["Ga", 0.5003, 0.3339, 0.0576], ["Ga", 0.665, 0.6664, 0.0569], ["Ga", 0.8301, 0.9997, 0.0567], ["Ga", 0.666, 0.1649, 0.0558], ["Ga", 0.8334, 0.4991, 0.0568], ["Ga", 0.9997, 0.8314, 0.0583], ["Ga", 0.9998, 0.3343, 0.0567], ["N", 0.0, 0.5, 0.071], ["N", 0.1667, 0.8333, 0.071], ["N", 0.0, 0.0, 0.071], ["N", 0.1667, 0.3333, 0.071], ["N", 0.3333, 0.6667, 0.071], ["N", 0.3333, 0.1667, 0.071], ["N", 0.5, 0.5, 0.071], ["N", 0.6667, 0.8333, 0.071], ["N", 0.5, 0.0, 0.071], ["N", 0.6667, 0.3333, 0.071], ["N", 0.8333, 0.6667, 0.071], ["N", 0.8333, 0.1667, 0.071], ["Ga", 0.0, 0.5, 0.1139], ["Ga", 0.1667, 0.8333, 0.1139], ["Ga", 0.0, 0.0, 0.1139], ["Ga", 0.1667, 0.3333, 0.1139], ["Ga", 0.3333, 0.6667, 0.1139], ["Ga", 0.3333, 0.1667, 0.1139], ["Ga", 0.5, 0.5, 0.1139], ["Ga", 0.6667, 0.8333, 0.1139], ["Ga", 0.5, 0.0, 0.1139], ["Ga", 0.6667, 0.3333, 0.1139], ["Ga", 0.8333, 0.6667, 0.1139], ["Ga", 0.8333, 0.1667, 0.1139], ["N", 0.1667, 0.6667, 0.128], ["N", 0.3333, 1.0, 0.128], ["N", 0.1667, 0.1667, 0.128], ["N", 0.3333, 0.5, 0.128], ["N", 0.5, 0.8333, 0.128], ["N", 0.5, 0.3333, 0.128], ["N", 0.6667, 0.6667, 0.128], ["N", 0.8333, 1.0, 0.128], ["N", 0.6667, 0.1667, 0.128], ["N", 0.8333, 0.5, 0.128], ["N", 0.0, 0.8333, 0.128], ["N", 1.0, 0.3333, 0.128], ["Ga", 0.1667, 0.6667, 0.1709], ["Ga", 0.3333, 1.0, 0.1709], ["Ga", 0.1667, 0.1667, 0.1709], ["Ga", 0.3333, 0.5, 0.1709], ["Ga", 0.5, 0.8333, 0.1709], ["Ga", 0.5, 0.3333, 0.1709], ["Ga", 0.6667, 0.6667, 0.1709], ["Ga", 0.8333, 1.0, 0.1709], ["Ga", 0.6667, 0.1667, 0.1709], ["Ga", 0.8333, 0.5, 0.1709], ["Ga", 0.0, 0.8333, 0.1709], ["Ga", 1.0, 0.3333, 0.1709], ["N", 0.0, 0.5, 0.1849], ["N", 0.1667, 0.8333, 0.1849], ["N", 0.0, 0.0, 0.1849], ["N", 0.1667, 0.3333, 0.1849], ["N", 0.3333, 0.6667, 0.1849], ["N", 0.3333, 0.1667, 0.1849], ["N", 0.5, 0.5, 0.1849], ["N", 0.6667, 0.8333, 0.1849], ["N", 0.5, 0.0, 0.1849], ["N", 0.6667, 0.3333, 0.1849], ["N", 0.8333, 0.6667, 0.1849], ["N", 0.8333, 0.1667, 0.1849], ["Ga", 0.0, 0.5, 0.2279], ["Ga", 0.1667, 0.8333, 0.2279], ["Ga", 0.0, 0.0, 0.2279], ["Ga", 0.1667, 0.3333, 0.2279], ["Ga", 0.3333, 0.6667, 0.2279], ["Ga", 0.3333, 0.1667, 0.2279], ["Ga", 0.5, 0.5, 0.2279], ["Ga", 0.6667, 0.8333, 0.2279], ["Ga", 0.5, 0.0, 0.2279], ["Ga", 0.6667, 0.3333, 0.2279], ["Ga", 0.8333, 0.6667, 0.2279], ["Ga", 0.8333, 0.1667, 0.2279], ["N", 0.1667, 0.6667, 0.2419], ["N", 0.3333, 1.0, 0.2419], ["N", 0.1667, 0.1667, 0.2419], ["N", 0.3333, 0.5, 0.2419], ["N", 0.5, 0.8333, 0.2419], ["N", 0.5, 0.3333, 0.2419], ["N", 0.6667, 0.6667, 0.2419], ["N", 0.8333, 1.0, 0.2419], ["N", 0.6667, 0.1667, 0.2419], ["N", 0.8333, 0.5, 0.2419], ["N", 0.0, 0.8333, 0.2419], ["N", 1.0, 0.3333, 0.2419], ["H", 0.3333, 1.0, 0.2643], ["H", 0.1667, 0.1667, 0.2643], ["H", 0.3333, 0.5, 0.2643], ["H", 0.5, 0.8333, 0.2643], ["H", 0.6667, 0.6667, 0.2643], ["H", 0.6667, 0.1667, 0.2643], ["H", 0.8333, 0.5, 0.2643], ["H", 0.0, 0.8333, 0.2643], ["H", 1.0, 0.3333, 0.2643], ["O", 0.9856, 0.7024, 0.7024], ["O", 0.1194, 0.496, 0.7023], ["N", 0.9787, 0.5233, 0.6566], ["O", 0.5381, 0.9051, 0.8126], ["N", 0.4906, 0.2638, 0.8618], ["Al", 0.2485, 0.4919, 0.679], ["O", 0.8247, 0.2829, 0.6989], ["O", 0.7944, 0.1129, 0.6545], ["O", 0.8594, 0.813, 0.8012], ["O", 0.829, 0.4737, 0.8659], ["O", 0.607, 0.6795, 0.8033], ["Al", 0.2869, 0.1269, 0.7815], ["N", 0.0006, 0.0211, 0.6573], ["O", 0.3411, 0.968, 0.7335], ["Al", 0.0374, 0.2657, 0.939], ["O", 0.1837, 0.9836, 0.9122], ["Ti", 0.3293, 0.9632, 0.6889], ["Al", 0.9837, 0.7026, 0.9466], ["Ti", 0.5223, 0.6215, 0.8739], ["O", 0.4562, 0.6017, 0.9138], ["Al", 0.4914, 0.5437, 0.7217], ["O", 0.8951, 0.9428, 0.7084], ["O", 0.1776, 0.0166, 0.697], ["O", 0.1476, 0.4339, 0.9221], ["O", 0.6626, 0.8461, 0.7616], ["O", 0.7128, 0.458, 0.6964], ["O", 0.3414, 0.1954, 0.6572], ["O", 0.6706, 0.6505, 0.7101], ["Al", 0.9937, 0.5377, 0.8458], ["Ti", 0.6425, 0.1154, 0.68], ["O", 0.4364, 0.23, 0.7563], ["O", 0.5543, 0.4953, 0.6542], ["Ti", 0.0218, 0.0863, 0.7328], ["Al", 0.3415, 0.2801, 0.8451], ["O", 0.3627, 0.0096, 0.7905], ["Ti", 0.0025, 0.5552, 0.7744], ["Ti", 0.3172, 0.9999, 0.9404], ["N", 0.6509, 0.5615, 0.8519], ["O", 0.3089, 0.7882, 0.6969], ["Al", 0.3037, 0.8598, 0.7639], ["O", 0.1072, 0.714, 0.8591], ["O", 0.6355, 0.321, 0.9614], ["N", 0.8893, 0.4826, 0.7415], ["Ti", 0.5252, 0.3298, 0.9347], ["Ti", 0.6398, 0.638, 0.9378], ["O", 0.6169, 0.7885, 0.9569], ["O", 0.4722, 0.1413, 0.9162], ["O", 0.3404, 0.1429, 0.9626], ["O", 0.7061, 0.7145, 0.9008], ["Ti", 0.0188, 0.8567, 0.7782], ["Ti", 0.5576, 0.0962, 0.8005], ["Al", 0.4996, 0.1282, 0.7389], ["Al", 0.3246, 0.4465, 0.9367], ["Al", 0.2692, 0.7591, 0.8761], ["O", 0.9103, 0.7896, 0.8586], ["Ti", 0.4823, 0.1053, 0.8758], ["N", 0.4419, 0.9341, 0.9578], ["O", 0.6669, 0.8146, 0.8549], ["O", 0.6703, 0.2927, 0.6536], ["Al", 0.5074, 0.7573, 0.7895], ["O", 0.4139, 0.6081, 0.6961], ["N", 0.512, 0.1554, 0.6993], ["Al", 0.7474, 0.7379, 0.8318], ["O", 0.3612, 0.4478, 0.8575], ["O", 0.6763, 0.9977, 0.7054], ["O", 0.1193, 0.915, 0.8179], ["Al", 0.8179, 0.4093, 0.6761], ["O", 0.8806, 0.7501, 0.7506], ["N", 0.484, 0.9625, 0.6599], ["O", 0.8892, 0.2144, 0.9593], ["O", 0.6567, 0.4836, 0.9152], ["Al", 0.1702, 0.5877, 0.9372], ["Al", 0.7928, 0.5859, 0.7273], ["Al", 0.2783, 0.5367, 0.8402], ["N", 0.1116, 0.0369, 0.7645], ["O", 0.9257, 0.5316, 0.8109], ["Ti", 0.1042, 0.6571, 0.6821], ["O", 0.9516, 0.6807, 0.9098], ["Ti", 0.0234, 0.8662, 0.6781], ["O", 0.1225, 0.758, 0.7714], ["O", 0.898, 0.1448, 0.7454], ["O", 0.1397, 0.847, 0.9616], ["Ti", 0.9695, 0.3759, 0.7293], ["O", 0.2987, 0.6379, 0.6535], ["N", 0.0902, 0.4561, 0.7644], ["O", 0.1086, 0.4774, 0.85], ["O", 0.1923, 0.122, 0.8616], ["O", 0.3199, 0.9393, 0.867], ["N", 0.4923, 0.4754, 0.9582], ["Ti", 0.8084, 0.6276, 0.8851], ["O", 0.6557, 0.5384, 0.7597], ["Ti", 0.8108, 0.9732, 0.6747], ["O", 0.6058, 0.0905, 0.8504], ["Ti", 0.4685, 0.8164, 0.9331], ["O", 0.3718, 0.7476, 0.764], ["Al", 0.7249, 0.7243, 0.7714], ["O", 0.3327, 0.307, 0.9156], ["N", 0.3492, 0.2823, 0.8054], ["Al", 0.6716, 0.6585, 0.6712], ["Ti", 0.6585, 0.3958, 0.843], ["O", 0.336, 0.5951, 0.8051], ["N", 0.613, 0.3019, 0.8056], ["O", 0.1977, 0.3385, 0.6578], ["O", 0.439, 0.3748, 0.7068], ["Al", 0.1759, 0.1701, 0.6749], ["Al", 0.7135, 0.0129, 0.7447], ["O", 0.0316, 0.1383, 0.9157], ["Ti", 0.5204, 0.3272, 0.6807], ["N", 0.3965, 0.7072, 0.8612], ["Al", 0.2792, 0.5524, 0.7683], ["O", 0.2633, 0.7367, 0.9148], ["O", 0.0249, 0.5681, 0.9586], ["Ti", 0.1101, 0.894, 0.8545], ["O", 0.4047, 0.5174, 0.7547], ["N", 0.6416, 0.8076, 0.6602], ["O", 0.3189, 0.6283, 0.9597], ["O", 0.1878, 0.3186, 0.9629], ["N", 0.1589, 0.8364, 0.6589], ["O", 0.5338, 0.9137, 0.8989], ["Al", 0.4484, 0.7742, 0.6752], ["O", 0.8411, 0.7193, 0.6561], ["Ti", 0.5552, 0.8895, 0.8543], ["Ti", 0.1829, 0.1427, 0.9021], ["Ti", 0.5173, 0.3771, 0.7825], ["O", 0.824, 0.6844, 0.9611], ["O", 0.1318, 0.2242, 0.7092], ["N", 0.6155, 0.0918, 0.7631]]}, "structure_after_r2scan": {"lattice_angstrom": [[9.567, 5.524, 0.0], [-9.567, 5.524, 0.0], [0.0, 0.0, 45.591]], "sites_fractional": [["Ga", 0.9987, 0.5047, 0.6165], ["Ga", 0.1683, 0.8352, 0.6164], ["Ga", 0.0009, 0.0033, 0.6158], ["Ga", 0.1714, 0.3357, 0.6164], ["Ga", 0.3287, 0.6627, 0.6128], ["Ga", 0.3366, 0.1706, 0.6158], ["Ga", 0.5077, 0.4997, 0.6147], ["Ga", 0.6632, 0.8313, 0.6166], ["Ga", 0.498, 0.9957, 0.6179], ["Ga", 0.6693, 0.33, 0.6132], ["Ga", 0.8381, 0.6747, 0.6157], ["Ga", 0.832, 0.1624, 0.6144], ["N", 0.1648, 0.668, 0.6006], ["N", 0.3357, 0.0026, 0.6025], ["N", 0.1697, 0.17, 0.6015], ["N", 0.3381, 0.4988, 0.6014], ["N", 0.4978, 0.8313, 0.6015], ["N", 0.5029, 0.3318, 0.6007], ["N", 0.6692, 0.6697, 0.6009], ["N", 0.8314, 0.9962, 0.6009], ["N", 0.6649, 0.1607, 0.6008], ["N", 0.8316, 0.5033, 0.6013], ["N", 0.0044, 0.8379, 0.6012], ["N", 0.0015, 0.3347, 0.6032], ["Ga", 0.1658, 0.6672, 0.5583], ["Ga", 0.3339, 0.0002, 0.5593], ["Ga", 0.167, 0.167, 0.5588], ["Ga", 0.334, 0.4993, 0.5585], ["Ga", 0.5006, 0.8339, 0.5588], ["Ga", 0.5, 0.3329, 0.5582], ["Ga", 0.6674, 0.6676, 0.5586], ["Ga", 0.8329, 0.9987, 0.5586], ["Ga", 0.6658, 0.1648, 0.5584], ["Ga", 0.8333, 0.5012, 0.5586], ["Ga", 0.0007, 0.834, 0.5587], ["Ga", 0.0004, 0.3338, 0.5593], ["N", 0.0, 0.5, 0.5444], ["N", 0.1667, 0.8333, 0.5444], ["N", 0.0, 0.0, 0.5444], ["N", 0.1667, 0.3333, 0.5444], ["N", 0.3333, 0.6667, 0.5444], ["N", 0.3333, 0.1667, 0.5444], ["N", 0.5, 0.5, 0.5444], ["N", 0.6667, 0.8333, 0.5444], ["N", 0.5, 0.0, 0.5444], ["N", 0.6667, 0.3333, 0.5444], ["N", 0.8333, 0.6667, 0.5444], ["N", 0.8333, 0.1667, 0.5444], ["Ga", 0.0, 0.5, 0.5015], ["Ga", 0.1667, 0.8333, 0.5015], ["Ga", 0.0, 0.0, 0.5015], ["Ga", 0.1667, 0.3333, 0.5015], ["Ga", 0.3333, 0.6667, 0.5015], ["Ga", 0.3333, 0.1667, 0.5015], ["Ga", 0.5, 0.5, 0.5015], ["Ga", 0.6667, 0.8333, 0.5015], ["Ga", 0.5, 0.0, 0.5015], ["Ga", 0.6667, 0.3333, 0.5015], ["Ga", 0.8333, 0.6667, 0.5015], ["Ga", 0.8333, 0.1667, 0.5015], ["N", 0.1667, 0.6667, 0.4874], ["N", 0.3333, 1.0, 0.4874], ["N", 0.1667, 0.1667, 0.4874], ["N", 0.3333, 0.5, 0.4874], ["N", 0.5, 0.8333, 0.4874], ["N", 0.5, 0.3333, 0.4874], ["N", 0.6667, 0.6667, 0.4874], ["N", 0.8333, 1.0, 0.4874], ["N", 0.6667, 0.1667, 0.4874], ["N", 0.8333, 0.5, 0.4874], ["N", 0.0, 0.8333, 0.4874], ["N", 1.0, 0.3333, 0.4874], ["Ga", 0.1667, 0.6667, 0.4445], ["Ga", 0.3333, 1.0, 0.4445], ["Ga", 0.1667, 0.1667, 0.4445], ["Ga", 0.3333, 0.5, 0.4445], ["Ga", 0.5, 0.8333, 0.4445], ["Ga", 0.5, 0.3333, 0.4445], ["Ga", 0.6667, 0.6667, 0.4445], ["Ga", 0.8333, 1.0, 0.4445], ["Ga", 0.6667, 0.1667, 0.4445], ["Ga", 0.8333, 0.5, 0.4445], ["Ga", 0.0, 0.8333, 0.4445], ["Ga", 1.0, 0.3333, 0.4445], ["N", 0.0, 0.5, 0.4305], ["N", 0.1667, 0.8333, 0.4305], ["N", 0.0, 0.0, 0.4305], ["N", 0.1667, 0.3333, 0.4305], ["N", 0.3333, 0.6667, 0.4305], ["N", 0.3333, 0.1667, 0.4305], ["N", 0.5, 0.5, 0.4305], ["N", 0.6667, 0.8333, 0.4305], ["N", 0.5, 0.0, 0.4305], ["N", 0.6667, 0.3333, 0.4305], ["N", 0.8333, 0.6667, 0.4305], ["N", 0.8333, 0.1667, 0.4305], ["Ga", 0.0, 0.5, 0.3876], ["Ga", 0.1667, 0.8333, 0.3876], ["Ga", 0.0, 0.0, 0.3876], ["Ga", 0.1667, 0.3333, 0.3876], ["Ga", 0.3333, 0.6667, 0.3876], ["Ga", 0.3333, 0.1667, 0.3876], ["Ga", 0.5, 0.5, 0.3876], ["Ga", 0.6667, 0.8333, 0.3876], ["Ga", 0.5, 0.0, 0.3876], ["Ga", 0.6667, 0.3333, 0.3876], ["Ga", 0.8333, 0.6667, 0.3876], ["Ga", 0.8333, 0.1667, 0.3876], ["N", 0.1667, 0.6667, 0.3735], ["N", 0.3333, 1.0, 0.3735], ["N", 0.1667, 0.1667, 0.3735], ["N", 0.3333, 0.5, 0.3735], ["N", 0.5, 0.8333, 0.3735], ["N", 0.5, 0.3333, 0.3735], ["N", 0.6667, 0.6667, 0.3735], ["N", 0.8333, 1.0, 0.3735], ["N", 0.6667, 0.1667, 0.3735], ["N", 0.8333, 0.5, 0.3735], ["N", 0.0, 0.8333, 0.3735], ["N", 1.0, 0.3333, 0.3735], ["H", 0.3333, 1.0, 0.3511], ["H", 0.1667, 0.1667, 0.3511], ["H", 0.3333, 0.5, 0.3511], ["H", 0.5, 0.8333, 0.3511], ["H", 0.6667, 0.6667, 0.3511], ["H", 0.6667, 0.1667, 0.3511], ["H", 0.8333, 0.5, 0.3511], ["H", 0.0, 0.8333, 0.3511], ["H", 1.0, 0.3333, 0.3511], ["Ga", 0.0019, 0.5073, 0.9986], ["Ga", 0.1685, 0.8369, 0.0011], ["Ga", 0.9978, 0.9982, 0.0068], ["Ga", 0.1687, 0.335, 0.0014], ["Ga", 0.3334, 0.6635, 0.9999], ["Ga", 0.3345, 0.1665, 0.0021], ["Ga", 0.497, 0.4951, 0.9991], ["Ga", 0.6591, 0.8288, 0.9976], ["Ga", 0.4952, 0.9945, 0.9973], ["Ga", 0.663, 0.33, 1.0], ["Ga", 0.8253, 0.6654, 0.0014], ["Ga", 0.8395, 0.1758, 0.9962], ["N", 0.169, 0.6698, 0.0139], ["N", 0.3342, 0.9998, 0.015], ["N", 0.1652, 0.1646, 0.015], ["N", 0.3348, 0.4997, 0.015], ["N", 0.4986, 0.8315, 0.0137], ["N", 0.499, 0.3326, 0.0153], ["N", 0.6615, 0.6665, 0.0141], ["N", 0.8293, 0.9997, 0.0116], ["N", 0.6666, 0.1624, 0.012], ["N", 0.8325, 0.5001, 0.0132], ["N", 0.9967, 0.8306, 0.0151], ["N", 0.003, 0.3412, 0.0137], ["Ga", 0.1672, 0.6665, 0.0567], ["Ga", 0.3344, 0.9998, 0.0572], ["Ga", 0.1681, 0.1679, 0.0581], ["Ga", 0.3344, 0.5006, 0.0571], ["Ga", 0.4995, 0.8332, 0.0563], ["Ga", 0.5005, 0.3341, 0.0573], ["Ga", 0.665, 0.6666, 0.0567], ["Ga", 0.8301, 0.9999, 0.0565], ["Ga", 0.6661, 0.1653, 0.0555], ["Ga", 0.8335, 0.4994, 0.0565], ["Ga", 0.9998, 0.8316, 0.058], ["Ga", 0.0001, 0.3348, 0.0564], ["N", 0.0, 0.5, 0.071], ["N", 0.1667, 0.8333, 0.071], ["N", 0.0, 0.0, 0.071], ["N", 0.1667, 0.3333, 0.071], ["N", 0.3333, 0.6667, 0.071], ["N", 0.3333, 0.1667, 0.071], ["N", 0.5, 0.5, 0.071], ["N", 0.6667, 0.8333, 0.071], ["N", 0.5, 0.0, 0.071], ["N", 0.6667, 0.3333, 0.071], ["N", 0.8333, 0.6667, 0.071], ["N", 0.8333, 0.1667, 0.071], ["Ga", 0.0, 0.5, 0.1139], ["Ga", 0.1667, 0.8333, 0.1139], ["Ga", 0.0, 0.0, 0.1139], ["Ga", 0.1667, 0.3333, 0.1139], ["Ga", 0.3333, 0.6667, 0.1139], ["Ga", 0.3333, 0.1667, 0.1139], ["Ga", 0.5, 0.5, 0.1139], ["Ga", 0.6667, 0.8333, 0.1139], ["Ga", 0.5, 0.0, 0.1139], ["Ga", 0.6667, 0.3333, 0.1139], ["Ga", 0.8333, 0.6667, 0.1139], ["Ga", 0.8333, 0.1667, 0.1139], ["N", 0.1667, 0.6667, 0.128], ["N", 0.3333, 1.0, 0.128], ["N", 0.1667, 0.1667, 0.128], ["N", 0.3333, 0.5, 0.128], ["N", 0.5, 0.8333, 0.128], ["N", 0.5, 0.3333, 0.128], ["N", 0.6667, 0.6667, 0.128], ["N", 0.8333, 1.0, 0.128], ["N", 0.6667, 0.1667, 0.128], ["N", 0.8333, 0.5, 0.128], ["N", 0.0, 0.8333, 0.128], ["N", 1.0, 0.3333, 0.128], ["Ga", 0.1667, 0.6667, 0.1709], ["Ga", 0.3333, 1.0, 0.1709], ["Ga", 0.1667, 0.1667, 0.1709], ["Ga", 0.3333, 0.5, 0.1709], ["Ga", 0.5, 0.8333, 0.1709], ["Ga", 0.5, 0.3333, 0.1709], ["Ga", 0.6667, 0.6667, 0.1709], ["Ga", 0.8333, 1.0, 0.1709], ["Ga", 0.6667, 0.1667, 0.1709], ["Ga", 0.8333, 0.5, 0.1709], ["Ga", 0.0, 0.8333, 0.1709], ["Ga", 1.0, 0.3333, 0.1709], ["N", 0.0, 0.5, 0.1849], ["N", 0.1667, 0.8333, 0.1849], ["N", 0.0, 0.0, 0.1849], ["N", 0.1667, 0.3333, 0.1849], ["N", 0.3333, 0.6667, 0.1849], ["N", 0.3333, 0.1667, 0.1849], ["N", 0.5, 0.5, 0.1849], ["N", 0.6667, 0.8333, 0.1849], ["N", 0.5, 0.0, 0.1849], ["N", 0.6667, 0.3333, 0.1849], ["N", 0.8333, 0.6667, 0.1849], ["N", 0.8333, 0.1667, 0.1849], ["Ga", 0.0, 0.5, 0.2279], ["Ga", 0.1667, 0.8333, 0.2279], ["Ga", 0.0, 0.0, 0.2279], ["Ga", 0.1667, 0.3333, 0.2279], ["Ga", 0.3333, 0.6667, 0.2279], ["Ga", 0.3333, 0.1667, 0.2279], ["Ga", 0.5, 0.5, 0.2279], ["Ga", 0.6667, 0.8333, 0.2279], ["Ga", 0.5, 0.0, 0.2279], ["Ga", 0.6667, 0.3333, 0.2279], ["Ga", 0.8333, 0.6667, 0.2279], ["Ga", 0.8333, 0.1667, 0.2279], ["N", 0.1667, 0.6667, 0.2419], ["N", 0.3333, 1.0, 0.2419], ["N", 0.1667, 0.1667, 0.2419], ["N", 0.3333, 0.5, 0.2419], ["N", 0.5, 0.8333, 0.2419], ["N", 0.5, 0.3333, 0.2419], ["N", 0.6667, 0.6667, 0.2419], ["N", 0.8333, 1.0, 0.2419], ["N", 0.6667, 0.1667, 0.2419], ["N", 0.8333, 0.5, 0.2419], ["N", 0.0, 0.8333, 0.2419], ["N", 1.0, 0.3333, 0.2419], ["H", 0.3333, 1.0, 0.2643], ["H", 0.1667, 0.1667, 0.2643], ["H", 0.3333, 0.5, 0.2643], ["H", 0.5, 0.8333, 0.2643], ["H", 0.6667, 0.6667, 0.2643], ["H", 0.6667, 0.1667, 0.2643], ["H", 0.8333, 0.5, 0.2643], ["H", 0.0, 0.8333, 0.2643], ["H", 1.0, 0.3333, 0.2643], ["O", 0.991, 0.7134, 0.7018], ["O", 0.1242, 0.5025, 0.7017], ["N", 0.9832, 0.5332, 0.6564], ["O", 0.5527, 0.9226, 0.8129], ["N", 0.4993, 0.2786, 0.8612], ["Al", 0.2551, 0.4997, 0.6791], ["O", 0.8324, 0.2928, 0.6986], ["O", 0.8001, 0.1187, 0.6544], ["O", 0.8692, 0.8278, 0.8013], ["O", 0.8398, 0.4888, 0.8656], ["O", 0.617, 0.6936, 0.803], ["Al", 0.2951, 0.1387, 0.7826], ["N", 0.0067, 0.0287, 0.6571], ["O", 0.3508, 0.9779, 0.7332], ["Al", 0.04, 0.2732, 0.9381], ["O", 0.1889, 0.9919, 0.9112], ["Ti", 0.337, 0.9714, 0.6889], ["Al", 0.9872, 0.7093, 0.9464], ["Ti", 0.531, 0.636, 0.8739], ["O", 0.4616, 0.6118, 0.9136], ["Al", 0.5002, 0.5554, 0.7221], ["O", 0.9068, 0.9553, 0.7086], ["O", 0.1876, 0.0258, 0.696], ["O", 0.1519, 0.4427, 0.9215], ["O", 0.674, 0.8618, 0.7614], ["O", 0.7191, 0.4687, 0.6964], ["O", 0.3483, 0.2054, 0.6567], ["O", 0.6786, 0.6624, 0.7099], ["Al", 0.0038, 0.5538, 0.8453], ["Ti", 0.6505, 0.1256, 0.6802], ["O", 0.4428, 0.2422, 0.7565], ["O", 0.5619, 0.5034, 0.6537], ["Ti", 0.0303, 0.0978, 0.7333], ["Al", 0.3502, 0.2957, 0.8452], ["O", 0.3753, 0.0248, 0.7904], ["Ti", 0.0117, 0.5703, 0.7739], ["Ti", 0.3215, 0.0091, 0.9401], ["N", 0.6595, 0.5749, 0.8513], ["O", 0.3131, 0.7941, 0.6966], ["Al", 0.315, 0.8742, 0.7643], ["O", 0.1176, 0.729, 0.8588], ["O", 0.6396, 0.3288, 0.9608], ["N", 0.8974, 0.4935, 0.741], ["Ti", 0.5276, 0.3388, 0.9345], ["Ti", 0.6441, 0.6456, 0.9374], ["O", 0.6221, 0.7969, 0.9567], ["O", 0.4737, 0.1514, 0.9162], ["O", 0.3414, 0.1519, 0.9621], ["O", 0.711, 0.7244, 0.9005], ["Ti", 0.0285, 0.8682, 0.779], ["Ti", 0.5713, 0.1138, 0.8001], ["Al", 0.5048, 0.1407, 0.7388], ["Al", 0.3276, 0.4564, 0.9367], ["Al", 0.2789, 0.7744, 0.8761], ["O", 0.9186, 0.8021, 0.8586], ["Ti", 0.4905, 0.1209, 0.8757], ["N", 0.4445, 0.9434, 0.9573], ["O", 0.6761, 0.8282, 0.8547], ["O", 0.6774, 0.3018, 0.6535], ["Al", 0.5187, 0.7734, 0.7899], ["O", 0.4213, 0.6166, 0.6958], ["N", 0.5201, 0.1661, 0.699], ["Al", 0.756, 0.752, 0.8315], ["O", 0.3713, 0.4643, 0.8573], ["O", 0.6865, 0.0083, 0.7055], ["O", 0.1319, 0.9326, 0.8182], ["Al", 0.8236, 0.4188, 0.6765], ["O", 0.8901, 0.761, 0.751], ["N", 0.4899, 0.9706, 0.66], ["O", 0.8903, 0.2155, 0.9585], ["O", 0.6585, 0.4926, 0.9147], ["Al", 0.1746, 0.5963, 0.9367], ["Al", 0.7993, 0.5969, 0.7275], ["Al", 0.288, 0.5526, 0.8401], ["N", 0.1217, 0.0473, 0.7643], ["O", 0.9362, 0.5505, 0.8107], ["Ti", 0.1096, 0.6656, 0.682], ["O", 0.9601, 0.6905, 0.9095], ["Ti", 0.0303, 0.8752, 0.6781], ["O", 0.1336, 0.7727, 0.7711], ["O", 0.9072, 0.1598, 0.7447], ["O", 0.1426, 0.8537, 0.9613], ["Ti", 0.9778, 0.3852, 0.7293], ["O", 0.3045, 0.645, 0.6532], ["N", 0.1006, 0.4735, 0.7637], ["O", 0.1168, 0.4908, 0.8488], ["O", 0.2017, 0.1366, 0.8616], ["O", 0.3302, 0.9537, 0.8665], ["N", 0.4945, 0.4829, 0.9578], ["Ti", 0.8172, 0.6409, 0.8847], ["O", 0.662, 0.5512, 0.7591], ["Ti", 0.8156, 0.9807, 0.6753], ["O", 0.6173, 0.1057, 0.8518], ["Ti", 0.4756, 0.8252, 0.9332], ["O", 0.3845, 0.7636, 0.7641], ["Al", 0.735, 0.7387, 0.7715], ["O", 0.3379, 0.3183, 0.9151], ["N", 0.357, 0.2962, 0.8055], ["Al", 0.6776, 0.6664, 0.6712], ["Ti", 0.6696, 0.4103, 0.8426], ["O", 0.3475, 0.611, 0.8052], ["N", 0.6247, 0.3187, 0.8049], ["O", 0.2031, 0.3459, 0.6576], ["O", 0.4465, 0.3866, 0.7065], ["Al", 0.1826, 0.1782, 0.6748], ["Al", 0.7228, 0.0275, 0.7448], ["O", 0.0354, 0.1486, 0.914], ["Ti", 0.5265, 0.3368, 0.6806], ["N", 0.4056, 0.723, 0.8608], ["Al", 0.2895, 0.5682, 0.7686], ["O", 0.2705, 0.7464, 0.9146], ["O", 0.0284, 0.5746, 0.9583], ["Ti", 0.1196, 0.9087, 0.8549], ["O", 0.4107, 0.5288, 0.7545], ["N", 0.6473, 0.8155, 0.6598], ["O", 0.3217, 0.6318, 0.9594], ["O", 0.1889, 0.3243, 0.9623], ["N", 0.1644, 0.8428, 0.6585], ["O", 0.5427, 0.9234, 0.8999], ["Al", 0.4537, 0.7816, 0.6752], ["O", 0.8465, 0.7287, 0.6554], ["Ti", 0.5663, 0.9055, 0.8543], ["Ti", 0.1893, 0.1534, 0.902], ["Ti", 0.5242, 0.3898, 0.7825], ["O", 0.8266, 0.6897, 0.9607], ["O", 0.1412, 0.2327, 0.7092], ["N", 0.6242, 0.1069, 0.7625]]}, "definitions": "The barrier for holes is the channel's valence edge less the insulator's, and that for electrons is the insulator's conduction edge less the channel's. By our own rule, the glass's valence edge passes over one filled level for every 20 anions, which in oxides usually puts it 0.2 to 0.7 eV under the highest, and with nitrogen can put it further. Its conduction edge passes over up to as many empty levels that are spread over fewer than ten atoms.", "run_times": ["r²SCAN and HSE06 on the channel's crystal (4 atoms): 11 s on 16 vCPUs (Intel Xeon).", "melt, quench and vibrations of the glass with PET-MAD, 6 runs (114 atoms): 3,258 to 14,313 s each on 4 vCPUs (AMD EPYC).", "r²SCAN relaxation of the glass in the DFT code, 6 runs (114 atoms): 210 to 437 s each on 16 vCPUs (AMD EPYC, Intel Xeon).", "levels of the glass in the DFT code, once with HSE06 and twice with dielectric-dependent PBE0, 6 runs (114 atoms): 281 to 452 s each on 16 vCPUs (AMD EPYC, Intel Xeon).", "melt and quench of the insulator on the channel with PET-MAD, 10 runs (295 atoms): 728 to 14,176 s each on 16 vCPUs (AMD EPYC, Intel Xeon).", "r²SCAN relaxation of the stack in the DFT code, 10 runs (385 atoms): 306 to 834 s each on 16 vCPUs (AMD EPYC, Intel Xeon)."]}